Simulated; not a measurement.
{"formula": "RbCO2N5", "space_group": "Cc", "property": "electric field gradients and quadrupole couplings", "method": {"name": "r²SCAN", "program": "dft", "known_error": "In our tests on 74 crystals, 83 quadrupole couplings of various elements lay typically 10% from the measured ones, and within 25% four times in five, though small ones can be far off."}, "notes": ["The gradients are for atoms at rest. Vzz is the tensor's principal value of largest size. A coupling is the size of eQVzz/h, for the isotope's tabulated quadrupole moment Q (Stone, IAEA, INDC(NDS)-0833, 2021). A site's number counts its element's sites in the structure's order.", "The remaining notes are on the crystal's structure and ground state.", "The gap in r²SCAN is typically 20 to 30% too narrow, by our tests."], "values": {"sites": {"Rb": {"Vzz_1e21_V_per_m2": 1.19, "asymmetry": 0.46, "isotope": "87Rb", "quadrupole_coupling_size_MHz": 3.83, "highest_NQR_line_MHz": 1.98}, "C": {"Vzz_1e21_V_per_m2": 1.59, "asymmetry": 0.15}, "O1": {"Vzz_1e21_V_per_m2": -22.1, "asymmetry": 0.68, "isotope": "17O", "quadrupole_coupling_size_MHz": 13.7, "highest_NQR_line_MHz": 3.81}, "O2": {"Vzz_1e21_V_per_m2": -21.8, "asymmetry": 0.75, "isotope": "17O", "quadrupole_coupling_size_MHz": 13.5, "highest_NQR_line_MHz": 3.72}, "N1": {"Vzz_1e21_V_per_m2": -9.22, "asymmetry": 0.45, "Vzz_axis": "at 56° to its shortest bond (to N)", "isotope": "14N", "quadrupole_coupling_size_MHz": 4.56, "highest_NQR_line_MHz": 3.93}, "N2": {"Vzz_1e21_V_per_m2": -8.57, "asymmetry": 0.25, "Vzz_axis": "at 42° to its shortest bond (to C)", "isotope": "14N", "quadrupole_coupling_size_MHz": 4.24, "highest_NQR_line_MHz": 3.44}, "N3": {"Vzz_1e21_V_per_m2": -9.31, "asymmetry": 0.43, "Vzz_axis": "at 56° to its shortest bond (to N)", "isotope": "14N", "quadrupole_coupling_size_MHz": 4.6, "highest_NQR_line_MHz": 3.94}, "N4": {"Vzz_1e21_V_per_m2": -1.99, "asymmetry": 0.26, "Vzz_axis": "at 61° to its shortest bond (to O)", "isotope": "14N", "quadrupole_coupling_size_MHz": 0.983, "highest_NQR_line_MHz": 0.802}, "N5": {"Vzz_1e21_V_per_m2": -8.5, "asymmetry": 0.26, "Vzz_axis": "at 61° to its shortest bond (to N)", "isotope": "14N", "quadrupole_coupling_size_MHz": 4.2, "highest_NQR_line_MHz": 3.42}}}, "structure": {"cell": {"a": 12.038, "b": 5.159, "c": 8.805, "beta": 93.95}, "sites": [["Rb", "4a", 0, 0.0562, 0], ["C", "4a", 0.2489, 0.263, 0.7807], ["O", "4a", 0.2253, 0.0967, 0.4252], ["O", "4a", 0.3926, 0.0491, 0.9061], ["N", "4a", 0.1396, 0.4981, 0.1514], ["N", "4a", 0.1413, 0.2935, 0.7396], ["N", "4a", 0.2429, 0.4096, 0.1416], ["N", "4a", 0.2911, 0.0585, 0.8769], ["N", "4a", 0.314, 0.4417, 0.7235]], "relaxed_in": "r²SCAN", "starting_structure": "a measured one from the Crystallography Open Database"}, "ground_state": {"method": "r²SCAN", "program": "dft", "energy_above_hull_meV_per_atom": 626, "magnetic_order": "none"}, "notes_on_the_results": {"notes": ["By Löwdin's projections, N1's p orbital along the axis of Vzz holds 1.49 electrons, and the two across it 1.06 each on average; N2's p orbital along the axis of Vzz holds 1.55 electrons, and the two across it 1.12 each on average; N3's p orbital along the axis of Vzz holds 1.50 electrons, and the two across it 1.06 each on average. These counts move charge from anions to cations, so they compare only between sites with like neighbours, and to about 0.03 electron. In our tests such counts followed large changes of a gradient, but not always those of about 10%."]}, "run_times": {"this_property": ["r²SCAN single point with electric field gradients (18 atoms, 162 k-points): 10 s on 16 vCPUs (AMD EPYC).", "r²SCAN single point (18 atoms, 162 k-points): 14 s on 16 vCPUs (AMD EPYC).", "Together these used 6.4 vCPU-minutes."]}}